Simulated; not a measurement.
{"step": "Mo(C2H4)Br3* → MoBr3* + C2H4*", "face": "Mo(110)", "about": "Part of a network of reactions for the thermal atomic layer deposition of Mo on itself. The slab was cut from the crystal at rev-vdW-DF2's lattice (a = 3.149 Å), and is 6.7 Å thick, with its lowest 50% of atoms held. In rev-vdW-DF2's tests of this slab with Cl, CO and an adatom, a finer k-mesh than the energies' moved an energy of adsorption by up to 0.03 eV (1.5%), a wider cell (where the site was the same) by 0.02 eV (0.8%), and more held layers by 0.02 eV (0.9%), where the percentages are of those energies' mean size. ", "method": "Plane-wave PAW DFT in our DFT code. rev-vdW-DF2 made the structures and vibrations, from starts that learned potentials proposed, and r²SCAN+rVV10, optB88-vdW and RPBE are single points on those structures. optB88-vdW is close kin to rev-vdW-DF2, so their agreement shows little, and RPBE has no dispersion, so it binds large fragments too weakly. A star marks what is adsorbed. Each fragment is alone in its cell on a clean face, where a film that grows is crowded and rough. Energies are electronic, with no zero-point energy unless they say so. The slab is Mo64, with its lowest 32 atoms held, in a cell of 1.12 nm² by 22.5 Å, with a dipole correction. Its k-mesh is 2×2 shifted for structures and 3×3 for energies, which are extrapolated from a Gaussian smearing of 0.2 eV. Each energy had a search for lower electronic states. rev-vdW-DF2's also tested for a magnet, and the other methods have spin only where it found one. Wavenumbers are with the slab held still, so by the reduced mass the stretch of a bond to one of its atoms is too low, by up to about half where that atom is much the lighter. Reactants and products are each at their lowest found, and apart, from runs that aren't among those timed here. Atoms count as bonded within 1.22 times the sum of their covalent radii plus 0.1 Å, and hollows of different stacking aren't told apart.", "search": "The learned potential PET-MAD began 64 scans, and refined the lowest. Another learned potential climbed from 32 copies of the lowest tops. DFT tried 2 of the lowest paths, and a lower one may exist. Moves between sites and conformers are taken to be faster than the step. One calculator jumped between all these structures, which is the likely cause of any warning on its trajectory's energy.", "known_errors": ["Against 15 barriers of small molecules on Ru, Rh, Ir and NiAl, derived from measurements (three are those of functionals that match molecular beams, one of them RPBE), the mean absolute error was 0.41 eV (46% of the mean size) in rev-vdW-DF2, 0.50 (55%) in r²SCAN+rVV10, 0.35 (39%) in optB88-vdW and 0.16 (18%) in RPBE. On average rev-vdW-DF2 put the 7 from the gas 0.56 eV (77%) too low, the 5 splittings on the surface 0.29 eV (31%) too low and the 3 recombinations 0.28 eV (22%) too high. In rev-vdW-DF2, 29 differences between them of over 0.2 eV (0.87 on average) were 58% off, and 86% had the right sign. So rev-vdW-DF2 missed our pass mark (0.2 eV and 25%, with differences under 50% off and 85% right in sign). RPBE met it. Trends between faces are barely tested. No measured case had a halogen, a precursor or a large ligand, or was on Mo or a silicide.", "In all 26 whole reactions that were checked against tabulated enthalpies (of metal halides, carbonyls and RuO₄), all four methods put the way from the gaseous precursor to the film too far uphill, by a mean 1.6 to 1.9 eV a molecule (47% to 57% of the mean size). Their spread doesn't show this error, and how it's shared among the steps is unknown.", "A random 162 steps were searched again on PET-MAD alone, about three times as hard and from another seed. In rev-vdW-DF2 its top was over 0.1 eV lower (about 14% of a typical barrier) in 24, and that much higher in 11. Only 10 of the lower ones were converged saddles that lead to the products, and those were at most 0.5 eV lower.", "As a test of the program alone, VASP made r²SCAN+rVV10 single points on the same structures for 1099 steps of smaller fragments without spin. Its barriers differed from our DFT code's by a mean 0.004 eV (0.6% of their mean size), and by at most 0.03."], "outcome": "The top is a saddle that was converged on DFT's forces, with a negative curvature along its mode. DFT relaxations from its two sides gave the structures before and after it. Those could stop at 0.05 eV/Å, so either may be a shelf and no true minimum.", "top_above_the_reactants_eV": {"rev-vdW-DF2": 0.86, "r²SCAN+rVV10": 0.87, "optB88-vdW": 0.85, "RPBE": 0.88, "range": "0.03 eV, 3% of their mean size (0.02 eV without RPBE)"}, "rates": {"about": "By transition-state theory, at kT/h over the highest in free energy of the top and the two sides, with no tunnelling, diffusion or count of equivalent paths. Where two fragments meet, a constant is per site, and is to be multiplied by both coverages. The adsorbate's atoms vibrate harmonically on a rigid slab, with imaginary modes and those under 50 cm⁻¹ raised to that, which understates the entropy of what is loosely bound.", "°C": [200, 300, 400], "forward": {"rev-vdW-DF2_zero_point_change_to_the_top_eV": -0.01, "rev-vdW-DF2_prefactor_over_the_top_at_300_°C_per_s": "2.2e+12", "log10_rate_constant_per_s": {"rev-vdW-DF2": [3.3, 4.9, 6.0], "r²SCAN+rVV10": [3.1, 4.8, 5.9], "optB88-vdW": [3.4, 4.9, 6.0], "RPBE": [3.0, 4.6, 5.8], "range": [0.4, 0.3, 0.2], "range_without_RPBE": [0.3, 0.1, 0.1]}}}, "in_rev-vdW-DF2": {"apart": {"Mo(C2H4)Br3*": "Mo to 4 Mo; Br to 2 Mo; Br to 3 Mo (×2); C to 1 Mo; C to 3 Mo; H to 1 Mo", "C2H4*": "C to 2 Mo; H to 1 Mo (×2); C to 3 Mo"}, "along_the_path": {"before": {"eV_against_the_top_on_the_structures_mesh": -0.15, "parting_Mo1–C5_Å": 2.33, "bonded": "Mo to 3 Mo; Br to 1 Mo; Br to 2 Mo; Br to 3 Mo; C to 2 Mo (×2)"}, "top": {"eV_against_the_top_on_the_structures_mesh": 0.0, "parting_Mo1–C5_Å": 2.75, "bonded": "Mo to 3 Mo; Br to 2 Mo (×2); Br to 3 Mo; C to 3 Mo; H to 1 Mo (×2); C to 2 Mo"}, "after": {"eV_against_the_top_on_the_structures_mesh": -0.39, "parting_Mo1–C5_Å": 3.15, "bonded": "Mo to 4 Mo; Br to 1 Mo; Br to 2 Mo; Br to 3 Mo; C to 2 Mo (×2); H to 1 Mo (×2)"}}, "at_the_top": {"bonds_to_the_slab_Å": {"Mo1–Mo(s)": [2.31, 2.64, 2.8], "Br2–Mo(s)": [2.66, 3.03], "Br3–Mo(s)": [2.73, 2.78], "Br4–Mo(s)": [2.65, 2.81, 2.93], "C5–Mo(s)": [2.43, 2.44, 2.62], "H6–Mo(s)": [2.03], "C8–Mo(s)": [2.26, 2.33], "H9–Mo(s)": [2.05]}, "own_bonds_Å": {"Mo1–Br2": 2.7, "Mo1–Br3": 2.6, "Mo1–Br4": 3.01, "C5–H6": 1.16, "C5–C8": 1.49, "C8–H9": 1.14}, "bader_charge_e": -1.85, "bader_charges_e": {"Mo1": 0.49, "Br2": -0.52, "Br3": -0.53, "Br4": -0.52, "C5": -0.42, "C8": -0.37}, "work_function_eV": {"clean": 4.84, "with_it": 4.14}, "d_band_centre_of_the_bonded_atoms_when_clean_eV": -0.21, "largest_move_of_a_slab_atom_Å": 0.27, "wavenumbers_cm-1": "71i 41 50 66 72 88 110 118 124 134 144 183 200 214 291 339 459 661 695 826 978 1006 1076 1113 1365 1444 2291 2488 2865 3007", "structure_Å": "Mo1 0.00 0.00 1.95; Br2 2.65 -0.01 2.45; Br3 -2.55 -0.12 2.45; Br4 0.44 2.96 2.26; C5 -0.18 -2.74 1.98; H6 -0.81 -3.71 2.00; H7 -0.55 -2.25 2.90; C8 1.28 -3.02 1.95; H9 1.48 -4.14 2.02; H10 1.88 -2.55 2.73; Mo(s) -1.62 -1.47 0.19; Mo(s) 0.15 1.17 -0.04; Mo(s) 1.02 -1.66 0.16; Mo(s) 2.89 1.10 0.04; Mo(s) 3.80 -1.46 0.07; Mo(s) -2.67 1.17 0.05; Mo(s) -0.81 3.75 0.06; Mo(s) 1.97 3.65 0.02; Mo(s) -0.84 -4.02 0.00; Mo(s) 2.06 -4.12 0.05"}}, "notes": ["MoBr3* has no energy, as it relaxed to MoBr* + 2 Br*.", "Past the top further bonds part, to give MoBr2* + C2H4* + Br*, so the path doesn't end at the equation's products, and any backward rate follows only from detailed balance."], "run_times": ["a search for a fragment's poses with the learned potential PET-MAD (74 atoms): 606 s on 16 vCPUs (Intel Xeon).", "a search for a step's saddles with the learned potential PET-MAD (74 atoms): 1,840 s on 16 vCPUs (Intel Xeon).", "rev-vdW-DF2 search for a saddle and its ends in our DFT code, with the learned potential PET-MAD choosing the steps, 2 runs (74 atoms): 994 to 1,342 s each on 16 vCPUs (AMD EPYC, Intel Xeon).", "rev-vdW-DF2 relaxation of a slab in our DFT code (64 atoms): 29 s on 16 vCPUs (AMD EPYC).", "rev-vdW-DF2 single point on a slab in our DFT code, with a search for lower electronic states, 3 runs (64 to 74 atoms): 19 to 298 s each on 16 vCPUs (AMD EPYC).", "r²SCAN+rVV10 single point on a slab in our DFT code, with a search for lower electronic states, 2 runs (64 to 74 atoms): 123 to 145 s each on 16 vCPUs (AMD EPYC).", "optB88-vdW single point on a slab in our DFT code, with a search for lower electronic states, 2 runs (64 to 74 atoms): 37 to 58 s each on 16 vCPUs (AMD EPYC).", "RPBE single point on a slab in our DFT code, with a search for lower electronic states, 2 runs (64 to 74 atoms): 32 to 58 s each on 16 vCPUs (AMD EPYC, Intel Xeon).", "searches for saddles and their ends with a learned potential, and not DFT (74 atoms): 7 s on one shared H100.", "rev-vdW-DF2 force constants of an adsorbate by finite differences in our DFT code, 2 runs (74 atoms): 377 to 876 s each on 16 vCPUs (AMD EPYC, Intel Xeon)."]}